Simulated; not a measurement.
{"material": "amorphous Si₆₂N₃₂H₆ at 2.383 g/cm³", "family": "covalent amorphous films", "design": {"base": "Si", "second": "N", "second_percent": 32, "third": "H", "third_percent": 6, "fourth": null, "fourth_percent": 0, "packing": 91}, "nominal_atomic_percent": {"H": 6.0, "N": 32.0, "Si": 62.0}, "method": "One cell of this glass, which learned potentials quenched from the melt and DFT then relaxed. One cell's values scatter about the glass's. Springs hindered gas molecules from forming while it was hot, and where there is Si they also hinder any O from bonding to C or H. The density is an input. So fast a quench leaves far more dangling bonds than a real film has, and the composition may really crystallise or unmix. VASP then calculated the cells in r²SCAN+rVV10 at one k-point, without spin. A cell counts as relaxed if no force is over 0.15 eV/Å. A learned potential proposes how the ions follow a strain or a field, and directions in which it slides are pinned. That can leave one cell's modulus a fifth too high. The moduli are Voigt's averages, an upper bound. Neighbours are counted within 0.4 Å of the sum of their covalent radii but not across four-membered rings, and their means are over the atoms other than hydrogen. The mean bond length averages each kind of bond's median, and leaves out bonds to hydrogen. The formation energy is from the elements' crystals and molecules, whose runs had their own cutoff and k-meshes, with no correction. The electrons' responses are plain r²SCAN's. The spectrum is of independent electrons on a finer mesh, with the empty bands raised by HSE06's shift. The index is at 633 nm, from ε∞ in a finite field, with that spectrum's dispersion. A defect's absorption can pull a cell's index below √ε∞.", "check_against_measurements": {"summary": "Against measurements on deposited films, at their measured densities, this method's mean error, and its root-mean-square error in a change, were: Young's modulus 15% high and 31% (9 cases, and 4 with no value); index 31% high and 76% (10 cases, and 7 with no value); dielectric constant κ 4% low and 23% (13 cases, and 1 with no value). Over amorphous materials of all sorts, they were 1% high and 2% for 50 bond lengths, and 1% high and 13% for 53 coordination numbers. The index did no better than predicting no change. No formation energy or thermal conductivity was compared.", "properties": {"Young's modulus": {"bar": "missed, with an error in a change of 31%, against a bar of 22% and 143% for predicting no change", "least_change_taken_as_resolved": "37%"}, "dielectric constant κ": {"bar": "missed, with an error in a change of 23%, against a bar of 15% and 40% for predicting no change", "least_change_taken_as_resolved": "27%"}, "mean bond length": {"bar": "missed, with an error in a change of 2.7% among films, against a bar of 2% and 22% for predicting no change", "least_change_taken_as_resolved": "4%"}, "mean coordination number": {"bar": "missed, with an error in a change of 13% (15% among films), against a bar of 10% and 69% for predicting no change", "least_change_taken_as_resolved": "17%"}}, "failed": {"refractive index": "an error in a change of 76%, against a bar of 3.5% and 18% for predicting no change"}}, "atoms_in_the_cell": {"H": 6, "N": 34, "Si": 65}, "density_g_per_cm3": 2.383, "youngs_modulus_gpa": 143.901, "mean_coordination": 3.566, "mean_bond_length_angstrom": 2.022, "formation_energy_ev_per_atom": -0.449, "pressure_gpa": -4.218, "bulk_modulus_gpa": 85.188, "shear_modulus_gpa": 59.05, "failures": [], "structure_from_the_learned_potential": {"cubic_cell_side_angstrom": 11.716, "positions_angstrom": {"H": [[10.288, 6.306, 6.04], [7.525, 7.704, 1.566], [8.418, 4.984, 5.069], [11.481, 0.086, 11.04], [5.046, 8.166, 11.411], [0.921, 3.577, 1.161]], "N": [[10.461, 2.192, 0.655], [0.948, 2.406, 10.454], [3.448, 4.8, 1.977], [5.484, 1.161, 0.639], [8.628, 4.467, 0.631], [5.869, 3.904, 0.682], [9.175, 4.439, 7.443], [11.108, 7.902, 9.036], [4.381, 6.975, 6.419], [3.144, 2.877, 8.446], [5.338, 7.232, 9.005], [0.065, 11.555, 6.56], [2.082, 5.537, 5.868], [3.629, 2.96, 11.278], [2.341, 3.328, 4.088], [9.975, 5.328, 10.048], [0.943, 6.286, 10.536], [7.822, 2.187, 1.937], [0.886, 5.45, 3.282], [11.06, 5.813, 0.98], [6.727, 6.243, 11.273], [3.229, 6.928, 3.775], [11.398, 4.062, 5.425], [7.53, 3.834, 9.897], [3.955, 5.747, 11.052], [2.804, 6.095, 8.533], [11.402, 10.572, 4.058], [0.127, 1.679, 4.201], [0.115, 5.422, 7.913], [4.629, 4.716, 4.714], [1.771, 7.291, 1.383], [10.191, 3.879, 2.89], [11.172, 8.404, 0.048], [5.015, 2.582, 3.023]], "Si": [[2.335, 6.101, 2.515], [5.749, 9.154, 4.152], [10.469, 9.197, 1.478], [7.858, 7.532, 6.737], [2.943, 10.014, 5.604], [11.323, 6.186, 9.386], [4.679, 3.712, 7.982], [1.221, 4.545, 4.739], [4.425, 6.173, 7.991], [8.133, 0.558, 2.656], [10.031, 0.897, 11.286], [3.639, 6.052, 5.199], [7.448, 0.086, 6.121], [4.181, 4.382, 0.422], [2.736, 1.307, 7.782], [9.627, 5.728, 0.021], [6.108, 2.48, 1.641], [9.928, 7.627, 3.346], [1.564, 6.247, 7.369], [10.83, 9.155, 4.961], [7.682, 0.778, 8.359], [10.651, 5.019, 6.691], [8.726, 9.691, 5.96], [1.627, 0.598, 1.667], [10.59, 9.071, 10.227], [4.781, 1.714, 10.834], [11.159, 0.293, 4.994], [7.815, 8.141, 4.425], [2.487, 9.982, 9.964], [2.123, 8.963, 1.915], [5.619, 3.719, 5.837], [6.377, 2.625, 9.258], [10.981, 5.461, 2.666], [8.939, 10.903, 0.812], [9.129, 4.015, 9.163], [3.27, 0.676, 5.496], [9.879, 1.685, 9.031], [0.356, 10.901, 9.79], [3.892, 3.84, 3.391], [0.741, 9.918, 6.498], [0.401, 10.468, 2.485], [9.269, 3.152, 1.549], [4.123, 11.618, 9.347], [0.916, 8.454, 8.275], [9.047, 1.161, 4.804], [0.287, 0.759, 8.069], [7.927, 7.386, 0.154], [4.919, 11.448, 1.382], [2.459, 5.526, 10.112], [0.509, 2.393, 0.366], [6.071, 11.36, 3.444], [8.154, 9.52, 10.801], [6.54, 10.553, 9.284], [6.193, 8.52, 8.115], [5.327, 1.604, 4.55], [1.833, 1.674, 3.878], [10.596, 2.93, 4.321], [7.145, 4.581, 11.456], [4.786, 8.722, 6.3], [7.822, 5.059, 6.433], [2.361, 3.225, 10.054], [0.455, 6.983, 0.307], [2.948, 10.574, 0.485], [3.518, 8.653, 3.671], [5.24, 6.886, 10.705]]}}, "structure_relaxed_by_dft": {"cubic_cell_side_angstrom": 11.716, "positions_angstrom": {"H": [[10.29, 6.284, 6.021], [7.564, 7.71, 1.566], [8.43, 5.003, 5.089], [11.516, 0.064, 11.149], [5.019, 8.183, 11.461], [0.917, 3.593, 1.15]], "N": [[10.455, 2.179, 0.649], [0.943, 2.377, 10.452], [3.449, 4.801, 1.973], [5.495, 1.167, 0.609], [8.624, 4.476, 0.638], [5.86, 3.902, 0.674], [9.195, 4.42, 7.456], [11.129, 7.928, 9.032], [4.368, 6.985, 6.433], [3.124, 2.911, 8.442], [5.313, 7.254, 9.028], [0.054, 11.554, 6.567], [2.088, 5.534, 5.868], [3.62, 2.963, 11.264], [2.353, 3.314, 4.088], [9.981, 5.342, 10.049], [0.94, 6.312, 10.534], [7.825, 2.177, 1.917], [0.888, 5.431, 3.277], [11.048, 5.839, 0.982], [6.716, 6.249, 11.273], [3.222, 6.918, 3.777], [11.411, 4.038, 5.426], [7.54, 3.828, 9.911], [3.944, 5.748, 11.049], [2.804, 6.085, 8.536], [11.446, 10.556, 4.089], [0.134, 1.657, 4.198], [0.122, 5.436, 7.907], [4.62, 4.709, 4.715], [1.763, 7.298, 1.389], [10.206, 3.869, 2.879], [11.143, 8.417, 0.044], [5.029, 2.573, 3.021]], "Si": [[2.329, 6.097, 2.512], [5.775, 9.154, 4.16], [10.475, 9.202, 1.507], [7.792, 7.515, 6.71], [2.949, 10.006, 5.59], [11.326, 6.202, 9.377], [4.675, 3.724, 7.986], [1.232, 4.529, 4.735], [4.43, 6.172, 8.001], [8.122, 0.546, 2.643], [10.034, 0.871, 11.296], [3.646, 6.055, 5.205], [7.407, 0.127, 6.124], [4.177, 4.381, 0.419], [2.767, 1.321, 7.775], [9.619, 5.741, 0.021], [6.108, 2.479, 1.635], [9.926, 7.621, 3.369], [1.576, 6.25, 7.363], [10.807, 9.153, 4.989], [7.706, 0.81, 8.356], [10.664, 5.004, 6.687], [8.708, 9.665, 5.952], [1.6, 0.596, 1.658], [10.583, 9.095, 10.221], [4.785, 1.731, 10.814], [11.146, 0.279, 4.99], [7.795, 8.077, 4.42], [2.45, 9.997, 9.977], [2.156, 8.966, 1.906], [5.604, 3.726, 5.84], [6.384, 2.639, 9.251], [10.976, 5.469, 2.674], [8.938, 10.881, 0.831], [9.148, 4.007, 9.182], [3.277, 0.666, 5.483], [9.9, 1.686, 9.05], [0.323, 10.964, 9.806], [3.9, 3.83, 3.381], [0.757, 9.929, 6.472], [0.428, 10.419, 2.507], [9.273, 3.153, 1.544], [4.101, 11.61, 9.351], [0.914, 8.48, 8.245], [9.043, 1.153, 4.79], [0.293, 0.789, 8.054], [7.916, 7.389, 0.145], [5.018, 11.384, 1.268], [2.442, 5.527, 10.119], [0.516, 2.389, 0.376], [6.034, 11.345, 3.388], [8.127, 9.531, 10.807], [6.549, 10.568, 9.273], [6.178, 8.529, 8.119], [5.332, 1.567, 4.559], [1.845, 1.657, 3.864], [10.607, 2.915, 4.314], [7.139, 4.582, 11.458], [4.798, 8.741, 6.316], [7.837, 5.066, 6.466], [2.344, 3.229, 10.057], [0.446, 7.006, 0.309], [2.945, 10.59, 0.485], [3.529, 8.646, 3.667], [5.219, 6.905, 10.726]]}}, "run_times": ["melt and quenches on learned NEPs in LAMMPS, and an anneal on PET-MAD-S 1.6, 6 runs (105 to 106 atoms): 3,715 to 6,214 s each on 4 vCPUs (AMD EPYC).", "r²SCAN+rVV10 relaxation in VASP, 6 runs (105 to 106 atoms): 374 to 1,334 s each on 16 vCPUs (AMD EPYC, Intel Xeon).", "r²SCAN response to a field in VASP, 4 runs (105 to 106 atoms): 958 to 3,574 s each on 16 vCPUs (AMD EPYC, Intel Xeon).", "r²SCAN+rVV10 force constants in VASP, 4 runs (105 to 106 atoms): 474 to 918 s each on 16 vCPUs (AMD EPYC, Intel Xeon).", "r²SCAN+rVV10 elastic constants in VASP, 6 runs (105 to 106 atoms): 839 to 1,845 s each on 16 vCPUs (AMD EPYC, Intel Xeon).", "HSE06 levels in VASP, 4 runs (105 to 106 atoms): 135 to 188 s each on 16 vCPUs (AMD EPYC, Intel Xeon).", "r²SCAN optical spectrum in VASP, 4 runs (105 to 106 atoms): 402 to 896 s each on 16 vCPUs (AMD EPYC, Intel Xeon).", "r²SCAN response to a field in VASP (again, by damped steps, as the Born charges had missed their sum rule) (105 atoms): 4,651 s on 16 vCPUs (AMD EPYC)."]}